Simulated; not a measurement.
{"formula": "Sc3GaO", "space_group": "Pm-3m", "property": "optical response and colour of a metal", "method": {"name": "r²SCAN", "program": "dft", "known_error": "In our tests on 21 metals, its reflectance near 633 nm missed the measured one by 4 percentage points in the median, but by 19 to 28 in copper, TiN and AuAl₂, and in an earlier test by 38 in VN."}, "notes": ["The spectrum is that of independent particles, without local fields or spin–orbit coupling. The free electrons' damping isn't calculated, but taken as 0.1 eV. The transitions between bands are smeared by 0.1 eV, and their lifetimes, which would smooth peaks and dips, are left out.", "A reflectance is a flat surface's at normal incidence, and the colour is that of its mirror reflection in daylight. They and ε are means over polarisations. The film is free-standing and has that mean ε, and the sunlight is AM1.5G. The sphere is far smaller than the wavelength, and a value for a range is a mean over photon energy. The dip is the lowest clear local minimum from 390 to 750 nm, and its place is only rough.", "The lowest plasmon is taken as the first energy at which ε₁ rises through zero with an ε₂ under 2, or under 5 if that zero is sharp. The strongest peak of energy loss can lie far higher. Over 8 eV ε₁ often grazes zero, so the plasmon can be many eV wide, and another zero could have counted. Its energy hasn't been tested against measurement."], "values": {"unscreened_plasma_energy_of_free_electrons_eV": 3.64, "lowest_plasmon_eV": 9.31, "interband_onset_eV": 0.47, "reflectance_percent": {"450 nm": 55, "550 nm": 53, "633 nm": 54, "650 nm": 58}, "permittivity_at_633_nm": {"ε1": -0.59, "ε2": 19}, "dip_in_reflectance": {"wavelength_nm": 600, "reflectance_percent": 50}, "interband_ε2": {"0.5 eV": 1.6, "0.75 eV": 14, "1 eV": 16, "1.25 eV": 12, "1.5 eV": 14, "2 eV": 18, "3 eV": 11, "5 eV": 9.3}, "plasmonic_quality_−ε1/ε2_at_633_nm": 0.03, "colour_CIELAB": {"L*": 78, "a*": -3, "b*": -2, "C*": 4}, "sunlight_absorbed_by_an_opaque_piece_percent": 48, "daylight_through_a_10_nm_film_percent": 21, "absorption_of_a_small_sphere_in_water_um2_per_um3": {"400 to 700 nm": 16, "700 to 1350 nm": 3.8}, "mean_interband_ε2_from_800_to_2500_nm": 12}, "structure": {"cell": {"a": 4.337}, "sites": [["Sc", "3c", 0, 0.5, 0.5], ["Ga", "1a", 0, 0, 0], ["O", "1b", 0.5, 0.5, 0.5]], "relaxed_in": "r²SCAN", "starting_structure": "a calculated one, made by putting other elements into a structure from the Materials Project or the Crystallography Open Database and relaxing it with the learned potential PET-OMat"}, "ground_state": {"method": "r²SCAN", "program": "dft", "energy_above_hull_meV_per_atom": 0, "magnetic_order": "none"}, "notes_on_the_results": {"notes": ["The mean ε₁ first rises through zero at 0.63 eV, but with an ε₂ of 13 that is too damped to count as a plasmon. The lowest zero that is sharp, or has little loss, is the plasmon at 9.31 eV.", "Up to 8 eV, the mean ε₂ of the transitions between bands has 5 peaks, of which the lowest in energy and the most prominent are 16 at 1.0 eV, 40 at 1.8 eV, 25 at 2.3 eV and 10 at 5.2 eV. It first reaches 1 at 0.47 eV. A clear window, in which it stays under 1 just above the plasmon, is looked for only where the plasmon lies under 5 eV.", "Between 0.5 and 5 eV, a small sphere of it in water absorbs with its most prominent peak at 4.64 eV, where its cross-section for each volume is 61 μm² per μm³ and ε is −0.18 + 6.4i. The sphere's plasmon needs ε₁ near −3.5 and a small ε₂."]}, "run_times": {"this_property": ["r²SCAN single point with independent-particle optics (5 atoms, 686 k-points, 41 empty bands): 85 s on 4 vCPUs (AMD EPYC)."]}}